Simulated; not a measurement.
{"series": "Ti(CH3)Br3* + H* → TiBr3* + CH4*, on the clean faces of conductors", "what_changes": "the face", "about": "These values are gathered from the members' own records, and the series may have further members that aren't given here. A pair of members is compared in the methods that have both. The methods disagree on it if two put it in opposite orders, each by more than any stated margin, and it's otherwise too close to tell if one is within that margin. Signs are counted likewise. A percentage is null where the mean size is within the margin. Agreement between methods doesn't show that they're right.", "quantities": [{"quantity": "the reaction's energy, in eV", "methods_and_checks": ["Plane-wave PAW DFT. rev-vdW-DF2 made the structures and vibrations, from starts that learned potentials proposed, and r²SCAN+rVV10, optB88-vdW and RPBE are single points on those structures. optB88-vdW is close kin to rev-vdW-DF2, so their agreement shows little, and RPBE has no dispersion, so it binds large fragments too weakly. A star marks what is adsorbed. Each fragment is alone in its cell on a clean face, where a film that grows is crowded and rough. Energies are electronic, with no zero-point energy unless they say so. Against 9 binding energies of H, O and small molecules on Ru, Rh and Ir, derived from measurements, the mean absolute error was 0.33 eV (29% of the mean size) in rev-vdW-DF2, 0.49 (43%) in r²SCAN+rVV10, 0.33 (29%) in optB88-vdW and 0.29 (25%) in RPBE. In rev-vdW-DF2, all of them were too strong. RPBE's error is mostly that of NH₃ and two alkanes, which it binds too weakly or not at all. In rev-vdW-DF2, 7 differences between them of over 0.2 eV (0.61 on average) were 25% off, and 100% had the right sign. So rev-vdW-DF2 missed our pass mark (0.2 eV and 25%, with differences under 50% off and 85% right in sign). Trends between faces are barely tested. No measured case had a halogen, a precursor or a large ligand, or was on Mo or a compound. In all 26 whole reactions that were checked against tabulated enthalpies (of metal halides, carbonyls and RuO₄), all four methods put the way from the gaseous precursor to the film too far uphill, by a mean 1.6 to 1.9 eV a molecule (47% to 57% of the mean size). Their spread doesn't show this error, and how it's shared among the steps is unknown."], "members": [{"member": "Al₃Ti(110)", "note": "TiBr3* has a moment in r²SCAN+rVV10 that differs from rev-vdW-DF2's by over 2 μB, so that energy may include the slab's own magnetism. TiBr3* had the program's warning on its electronic state: unconfirmed state.", "rev-vdW-DF2": -0.22, "r²SCAN+rVV10": -0.31, "optB88-vdW": -0.25, "RPBE": -0.72}, {"member": "γ-TiAl(110)", "note": "TiBr3* has a moment, but r²SCAN+rVV10 would make the whole slab a magnet. So that method ran without spin, and its energy includes rev-vdW-DF2's change with spin, of -0.00 eV. TiBr3* has a moment in RPBE that differs from rev-vdW-DF2's by over 2 μB, so that energy may include the slab's own magnetism.", "rev-vdW-DF2": 0.21, "r²SCAN+rVV10": 0.32, "optB88-vdW": 0.19, "RPBE": -0.3}], "agreement": {"margin": 0.05, "all methods but RPBE": {"on_each_member's_sign": {"agree": 2, "disagree": 0}, "on_each_pair's_order": {"agree": 1, "disagree": 0}}, "all methods": {"on_each_member's_sign": {"agree": 1, "disagree": 1}, "on_each_pair's_order": {"agree": 1, "disagree": 0}}, "r²SCAN+rVV10 against rev-vdW-DF2": {"on_each_member's_sign": {"agree": 2, "disagree": 0}, "on_each_pair's_order": {"agree": 1, "disagree": 0}, "mean_difference": 0.01, "mean_absolute_difference_as_percent_of_the_mean_size": 46.5, "mean_absolute_difference_in_changes_between_members_as_percent_of_their_mean_size": 46.5}, "optB88-vdW against rev-vdW-DF2": {"on_each_member's_sign": {"agree": 2, "disagree": 0}, "on_each_pair's_order": {"agree": 1, "disagree": 0}, "mean_difference": -0.025, "mean_absolute_difference_as_percent_of_the_mean_size": 11.6, "mean_absolute_difference_in_changes_between_members_as_percent_of_their_mean_size": 2.3}, "RPBE against rev-vdW-DF2": {"on_each_member's_sign": {"agree": 1, "disagree": 1}, "on_each_pair's_order": {"agree": 1, "disagree": 0}, "mean_difference": -0.505, "mean_absolute_difference_as_percent_of_the_mean_size": 234.9, "mean_absolute_difference_in_changes_between_members_as_percent_of_their_mean_size": 2.3}}}, {"quantity": "the barrier, as the rise from the reactants to the highest of them, the top and the products, in eV", "methods_and_checks": ["Plane-wave PAW DFT. rev-vdW-DF2 made the structures and vibrations, from starts that learned potentials proposed, and r²SCAN+rVV10, optB88-vdW and RPBE are single points on those structures. optB88-vdW is close kin to rev-vdW-DF2, so their agreement shows little, and RPBE has no dispersion, so it binds large fragments too weakly. A star marks what is adsorbed. Each fragment is alone in its cell on a clean face, where a film that grows is crowded and rough. Energies are electronic, with no zero-point energy unless they say so. Against 15 barriers of small molecules on Ru, Rh, Ir and NiAl, derived from measurements (three are those of functionals that match molecular beams, one of them RPBE), the mean absolute error was 0.41 eV (46% of the mean size) in rev-vdW-DF2, 0.50 (55%) in r²SCAN+rVV10, 0.35 (39%) in optB88-vdW and 0.16 (18%) in RPBE. On average rev-vdW-DF2 put the 7 from the gas 0.56 eV (77%) too low, the 5 splittings on the surface 0.29 eV (31%) too low and the 3 recombinations 0.28 eV (22%) too high. In rev-vdW-DF2, 29 differences between them of over 0.2 eV (0.87 on average) were 58% off, and 86% had the right sign. So rev-vdW-DF2 missed our pass mark (0.2 eV and 25%, with differences under 50% off and 85% right in sign). RPBE met it. Trends between faces are barely tested. No measured case had a halogen, a precursor or a large ligand, or was on Mo or a silicide. In all 26 whole reactions that were checked against tabulated enthalpies (of metal halides, carbonyls and RuO₄), all four methods put the way from the gaseous precursor to the film too far uphill, by a mean 1.6 to 1.9 eV a molecule (47% to 57% of the mean size). Their spread doesn't show this error, and how it's shared among the steps is unknown."], "members": [{"member": "Al₃Ti(110)", "note": "TiBr3* has a moment in r²SCAN+rVV10 that differs from rev-vdW-DF2's by over 2 μB, so that energy may include the slab's own magnetism. TiBr3* had the program's warning on its electronic state: unconfirmed state.", "rev-vdW-DF2": 0.95, "r²SCAN+rVV10": 0.97, "optB88-vdW": 0.94, "RPBE": 0.73}, {"member": "γ-TiAl(110)", "note": "TiBr3* has a moment, but r²SCAN+rVV10 would make the whole slab a magnet. So that method ran without spin, and its energy includes rev-vdW-DF2's change with spin, of -0.00 eV. TiBr3* has a moment in RPBE that differs from rev-vdW-DF2's by over 2 μB, so that energy may include the slab's own magnetism. ", "rev-vdW-DF2": 1.48, "r²SCAN+rVV10": 1.56, "optB88-vdW": 1.46, "RPBE": 1.29}], "agreement": {"margin": 0.05, "all methods but RPBE": {"on_each_member's_sign": {"agree": 2, "disagree": 0}, "on_each_pair's_order": {"agree": 1, "disagree": 0}}, "all methods": {"on_each_member's_sign": {"agree": 2, "disagree": 0}, "on_each_pair's_order": {"agree": 1, "disagree": 0}}, "r²SCAN+rVV10 against rev-vdW-DF2": {"on_each_member's_sign": {"agree": 2, "disagree": 0}, "on_each_pair's_order": {"agree": 1, "disagree": 0}, "mean_difference": 0.05, "mean_absolute_difference_as_percent_of_the_mean_size": 4.1, "mean_absolute_difference_in_changes_between_members_as_percent_of_their_mean_size": 11.3}, "optB88-vdW against rev-vdW-DF2": {"on_each_member's_sign": {"agree": 2, "disagree": 0}, "on_each_pair's_order": {"agree": 1, "disagree": 0}, "mean_difference": -0.015, "mean_absolute_difference_as_percent_of_the_mean_size": 1.2, "mean_absolute_difference_in_changes_between_members_as_percent_of_their_mean_size": 1.9}, "RPBE against rev-vdW-DF2": {"on_each_member's_sign": {"agree": 2, "disagree": 0}, "on_each_pair's_order": {"agree": 1, "disagree": 0}, "mean_difference": -0.205, "mean_absolute_difference_as_percent_of_the_mean_size": 16.9, "mean_absolute_difference_in_changes_between_members_as_percent_of_their_mean_size": 5.7}}}]}